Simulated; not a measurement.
{"formula": "BaGa4Se7", "space_group": "Pc", "property": "the gap and the moments in a hybrid functional", "method": {"name": "a hybrid functional, starting from the crystal as relaxed in r²SCAN+rVV10", "program": "dft", "settings": {"hybrid": "r2SCANh"}, "run_in": "r²SCANh", "as_run": ["The DFT code calculated the crystal as relaxed in r²SCAN+rVV10, with no atom moved, in r²SCANh, which has 10% exact exchange at every range, with the rest of exchange and correlation from r²SCAN."], "in_general": "Bands and any moments are made self-consistent in the hybrid from the ground state's magnetic order, with atoms held and without spin–orbit coupling. The less a crystal screens, the more exact exchange it needs. In our tests against 125 nonmagnetic solids' measured gaps, HSE06 was mostly nearer where PBE0 gave under 5 eV, which averaged 0.5 too wide. PBE0 was nearer above. Beyond 6.5 eV both fell short. The DFT code gives the levels and the moments, and our own scripts find the band edges among them."}, "notes": ["The DFT code calculated the crystal as relaxed in r²SCAN+rVV10, with no atom moved, in r²SCANh, which has 10% exact exchange at every range, with the rest of exchange and correlation from r²SCAN."], "values": {"band_gap_by_r²SCANh_in_eV": 2.7}, "structure": {"cell": {"a": 7.648, "b": 6.523, "c": 14.711, "beta": 121.09}, "sites": [["Ba", "2a", 0, 0.1457, 0], ["Ga", "2a", 0.0737, 0.3431, 0.3194], ["Ga", "2a", 0.3287, 0.1359, 0.8219], ["Ga", "2a", 0.558, 0.3351, 0.3059], ["Ga", "2a", 0.5669, 0.4896, 0.0471], ["Se", "2a", 0.2387, 0.3928, 0.5048], ["Se", "2a", 0.2366, 0.481, 0.7373], ["Se", "2a", 0.4673, 0.0097, 0.2231], ["Se", "2a", 0.5622, 0.1339, 0.0082], ["Se", "2a", 0.7492, 0.4696, 0.7429], ["Se", "2a", 0.7826, 0.3514, 0.4929], ["Se", "2a", 0.9968, 0.0041, 0.7672]], "relaxed_in": "r²SCAN+rVV10", "starting_structure": "a measured one from the Crystallography Open Database"}, "notes_on_the_results": {"notes": ["Band gap (r²SCANh): 2.70 eV, direct, at Γ. r²SCAN+rVV10's own gap is 2.12 eV, and direct."]}, "run_times": {"this_calculation": ["r²SCANh single point with band energies (24 atoms, 18 k-points, bands at 7 k-points): 98 s on 32 vCPUs (Intel Xeon)."]}}